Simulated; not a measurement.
{"formula": "Au2ZrGe", "space_group": "P4/mmm", "property": "optical response and colour of a metal", "method": {"name": "r²SCAN", "program": "dft", "known_error": "In our tests on 21 metals, its reflectance near 633 nm missed the measured one by 4 percentage points in the median, but by 19 to 28 in copper, TiN and AuAl₂, and in an earlier test by 38 in VN."}, "notes": ["The spectrum is that of independent particles, without local fields or spin–orbit coupling. The free electrons' damping isn't calculated, but taken as 0.1 eV. The transitions between bands are smeared by 0.1 eV, and their lifetimes, which would smooth peaks and dips, are left out.", "A reflectance is a flat surface's at normal incidence, and the colour is that of its mirror reflection in daylight. They and ε are means over polarisations. The film is free-standing and has that mean ε, and the sunlight is AM1.5G. The sphere is far smaller than the wavelength, and a value for a range is a mean over photon energy.", "r²SCAN puts the filled d bands of Au too high, so any transitions from them begin too low, in a true metal by some tenths of an eV.", "The lowest plasmon is taken as the first energy at which ε₁ rises through zero with an ε₂ under 2, or under 5 if that zero is sharp. The strongest peak of energy loss can lie far higher. Over 8 eV ε₁ often grazes zero, so the plasmon can be many eV wide, and another zero could have counted. Its energy hasn't been tested against measurement."], "values": {"unscreened_plasma_energy_of_free_electrons_eV": 3.74, "least_unscreened_plasma_energy_over_polarisations_eV": 3.02, "polarisation_of_plasmon_and_onset": "across c", "lowest_plasmon_eV": 13.25, "interband_onset_eV": null, "reflectance_percent": {"450 nm": 56, "550 nm": 58, "633 nm": 58, "650 nm": 57}, "permittivity_at_633_nm": {"ε1": -0.13, "ε2": 27}, "interband_ε2": {"0.5 eV": 64, "0.75 eV": 47, "1 eV": 40, "1.25 eV": 33, "1.5 eV": 31, "2 eV": 26, "3 eV": 14, "5 eV": 8.9}, "plasmonic_quality_−ε1/ε2_at_633_nm": 0.0, "colour_CIELAB": {"L*": 81, "a*": -2, "b*": 2, "C*": 2}, "sunlight_absorbed_by_an_opaque_piece_percent": 40, "daylight_through_a_10_nm_film_percent": 18, "width_of_hyperbolic_range_eV": 0.0, "absorption_of_a_small_sphere_in_water_um2_per_um3": {"400 to 700 nm": 13, "700 to 1350 nm": 4.6}, "mean_interband_ε2_from_800_to_2500_nm": 41}, "structure": {"cell": {"a": 3.934, "c": 4.744}, "sites": [["Au", "2e", 0, 0.5, 0.5], ["Zr", "1a", 0, 0, 0], ["Ge", "1c", 0.5, 0.5, 0]], "relaxed_in": "r²SCAN", "starting_structure": "a calculated one from the Alexandria database"}, "ground_state": {"method": "r²SCAN", "program": "dft", "energy_above_hull_meV_per_atom": 100, "magnetic_order": "none"}, "notes_on_the_results": {"notes": ["The free electrons' plasma energy is 3.74 eV (4.1 across c and 3.0 along c). The plasmon is given for light polarised across c, where the crystal conducts best. That polarisation's ε₁ first rises through zero at 1.48 eV, but with an ε₂ of 23 that is too damped to count as a plasmon. The lowest zero that is sharp, or has little loss, is the plasmon at 13.25 eV.", "For light polarised across c, the ε₂ of the transitions between bands is already over 1 at 0.3 eV, the lowest energy that is looked at, so no onset is given. A clear window, in which it stays under 1 just above the plasmon, is looked for only where the plasmon lies under 5 eV.", "At 633 nm, by axis, ε is 2.1 + 23i across c and −4.7 + 35i along c. Depending on the polarisation, it reflects 54% across c and 65% along c, a contrast of 11 points.", "The absorption of a small sphere of it in water has no strong, clear peak between 0.5 and 5 eV, but rises to 54 μm² per μm³ by 5 eV. The sphere's plasmon needs ε₁ near −3.5 and a small ε₂.", "From 4.67 eV to 5.98 eV, ε₁ is negative for one polarisation and positive for another, and that is the widest of several such stretches. But to count as hyperbolic it has to be larger in size than ε₂ in both, and no such range is 0.05 eV wide. Within that stretch it comes nearest at 5.40 eV, where ε is −2.5 + 8.7i across c and 1.5 + 7.6i along c."]}, "run_times": {"this_property": ["r²SCAN single point with independent-particle optics (4 atoms, 768 k-points, 384-point k-mesh for the optics, 62 bands, k·p interpolation between the k-points): 46 s on 4 vCPUs (Intel Xeon)."]}}